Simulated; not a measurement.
{"formula": "MnTe", "space_group": "P6_3/mmc", "property": "electronic permittivity and Born charges", "method": {"name": "HSE06 perturbation theory, with the ions held, on the structure from r²SCAN+rVV10, in its magnetic order", "program": "dft", "known_error": "In our tests of HSE06 on 15 magnetic insulators, beside four in which it gave no value or didn't finish, the electronic permittivity was typically 6% from the measured one, and no crystal's mean error was much over 10%, except in two compounds of Eu, whose values were 20 and 51% too high."}, "notes": ["The indices and the reflectance, at normal incidence, hold well below the gap and above the vibrations, and the polarisability is by Clausius and Mossotti's relation. A single permittivity is a mean over directions, and the single index and the reflectance follow from the mean electronic permittivity. The principal indices are listed lowest first, and the birefringence is their spread.", "Tensors have x along a and y in the plane of a and b, and a Born tensor is that of the atom at its site's listed position, with a row for each direction of the field.", "The structure's stability wasn't tested in HSE06.", "The values leave out spin–orbit coupling.", "The remaining notes are on the crystal's structure and ground state.", "A real form can lie above another if it is made at high pressure or temperature. DFT can also misrank two forms, as r²SCAN puts rutile above anatase, and hcp Co above bcc.", "Without a U, the gap in r²SCAN+rVV10 of a compound with moments on an open d shell can be several times too narrow.", "With spin–orbit coupling a gap in r²SCAN+rVV10 is usually too narrow, so it needn't be nearer the real one than the gap without.", "r²SCAN+rVV10 can choose the wrong magnetic order, or give one to a crystal that really has none."], "caution": "Some of these results are doubtful; see the notes after them.", "structure": {"cell": {"a": 4.109, "c": 6.577}, "sites": [["Mn", "2a", 0, 0, 0], ["Te", "2c", "1/3", "2/3", 0.25]], "relaxed_in": "r²SCAN+rVV10", "starting_structure": "a measured one from the Crystallography Open Database"}, "values": {"electronic_permittivity": 10.9, "refractive_index": 3.3, "principal_refractive_indices": [3.288, 3.288, 3.313], "birefringence": 0.025, "reflectance_below_the_gap": 0.286, "electronic_polarisability_Å3_per_formula_unit": 8.8, "electronic_permittivity_tensor": [[10.8, 0, 0], [0, 10.8, 0], [0, 0, 11.0]], "born_charges_e": [{"site": "Mn", "mean": 2.71, "tensor": [[2.75, 0, 0], [0, 2.75, 0], [0, 0, 2.62]]}, {"site": "Te", "mean": -2.71, "tensor": [[-2.75, 0, 0], [0, -2.75, 0], [0, 0, -2.62]]}]}, "measured": ["Measured: electronic permittivity 11.5 (hexagonal, single crystal, 300 K, unpolarised light, Kramers-Kronig of IR reflectance).", "Measured: refractive index 3.26 (at 589 nm)."], "ground_state": {"method": "r²SCAN+rVV10", "program": "dft", "energy_above_hull_meV_per_atom": 12, "magnetic_order": "antiferromagnetic"}, "notes_on_the_results": {"notes": ["Where the gap without exact exchange is narrow or closed, as it is here, HSE06's electronic permittivity can be far off.", "The remaining notes are on the crystal's structure and ground state.", "The crystal lies 12 meV per atom above another structure of this formula, one from our own calculations in space group P4/nmm."]}, "run_times": {"this_property": ["HSE06 single point (4 atoms, 108 k-points, spin-polarised): 46 s on 16 vCPUs (AMD EPYC).", "HSE06 DFPT permittivity and Born charges with their ground state (4 atoms, 108 k-points, 160-point k-mesh for the field's response in a reduced basis, 18-point k-mesh for the exact exchange in that response, spin-polarised): 6.7 min on 32 vCPUs (AMD EPYC).", "Together these used 3.8 vCPU-hours."]}}